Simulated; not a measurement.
{"formula": "Bi2MnTeO8", "space_group": "C2/m", "property": "altermagnetism and spin splitting", "method": {"name": "r²SCAN+U (U = 1.7 eV on Mn)", "program": "dft", "known_error": "Its classing of a given order agreed with a second analysis for all 137 antiferromagnets in our tests, so it is as sure as the calculated order and structure."}, "notes": ["The values leave out spin–orbit coupling.", "The remaining notes are on the crystal's structure and ground state.", "r²SCAN+U can choose the wrong magnetic order, or give one to a crystal that really has none.", "With a U, an order of the d orbitals can distort a crystal far more than it really does."], "caution": "The crystal's structure or ground state is in some doubt; see the notes after the results.", "values": {"is_altermagnet": false, "largest_spin_moment_within_a_sphere_μB": 3.35}, "structure": {"cell": {"a": 7.145, "b": 6.792, "c": 6.772, "beta": 95.6}, "sites": [["Bi", "4i", 0.4869, 0, 0.2445], ["Mn", "2a", 0, 0, 0], ["Te", "2c", 0, 0, 0.5], ["O", "4g", 0, 0.2771, 0], ["O", "4h", 0, 0.2845, 0.5], ["O", "4i", 0.1508, 0, 0.2702], ["O", "4i", 0.202, 0, 0.7088]], "relaxed_in": "r²SCAN+U (U = 1.7 eV on Mn)", "starting_structure": "a calculated one from the Alexandria database"}, "ground_state": {"method": "r²SCAN+U", "program": "dft", "energy_above_hull_meV_per_atom": 151, "magnetic_order": "antiferromagnetic"}, "notes_on_the_results": {"notes": ["In the calculated order, spins are parallel out to 4.93 Å, and opposed in all of the Mn–Mn pairs at 6.77 Å and in none at 6.79 Å. The real crystal's pattern can be another.", "It isn't an altermagnet, since a translation takes one spin's atoms to the other's, which makes the two spins' bands the same at every k-point. None of the orders that were searched is one.", "The remaining notes are on the crystal's structure and ground state.", "The crystal comes out as a metal with its U, which suits insulators: a U favours moments, and an order of charges or orbitals that would open a gap can be missed.", "r²SCAN+U can leave a compound of trivalent Mn without a gap, and in another magnetic order, where the real one is an insulating antiferromagnet.", "The search for its ground state included starts in which octahedra of Mn had been given a Jahn–Teller distortion, and the lowest state came from those. Other distortions weren't searched for, so the crystal may be unstable against one.", "Its competing phases had fewer starts in their searches, so one with Mn may have a lower state too, which would raise the energy above the hull."]}}